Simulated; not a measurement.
{"formula": "Sr4Bi2O", "space_group": "I4mm", "property": "Bader charges", "method": {"name": "r²SCAN+rVV10, with Bader's analysis of the density", "program": "our DFT code", "known_error": "In our tests on over 100 crystals, our DFT code's and VASP's mean charges of an element differed by 0.01 e in the median, and by about 0.3 e at most, in perchlorates, where our DFT code's match a calculation with all the electrons."}, "notes": ["A Bader charge is not an oxidation state: in a salt it's usually smaller, and in an alloy it also counts how the atoms share the space.", "Our own script averages the atoms' charges, and gives any maximum of the density on a bond between two like atoms of a non-metal or metalloid to those atoms.", "The values leave out spin–orbit coupling.", "The remaining notes are on the crystal's structure and ground state.", "Without spin–orbit coupling, the gap in r²SCAN+rVV10 of a compound of Pb, Bi or Po can be far wider than the real one, as it is in PbTe and Bi₂Te₃.", "With spin–orbit coupling a gap in r²SCAN+rVV10 is usually too narrow, so it needn't be nearer the real one than the gap without."], "values": {"mean_charges_e": {"Sr": 1.4, "Bi": -2.02, "O": -1.55}, "mean_basin_volumes_Å3": {"Sr": 20.8, "Bi": 58.9, "O": 17.7}}, "structure": {"cell": {"a": 4.995, "c": 17.521}, "sites": [["Sr", "2a", 0, 0, 0], ["Sr", "2a", 0, 0, 0.3353], ["Sr", "4b", 0, 0.5, 0.1631], ["Bi", "2a", 0, 0, 0.5253], ["Bi", "2a", 0, 0, 0.8028], ["O", "2a", 0, 0, 0.1549]], "relaxed_in": "r²SCAN+rVV10", "starting_structure": "a calculated one from the Materials Project"}, "ground_state": {"method": "r²SCAN+rVV10", "program": "our DFT code", "energy_above_hull_meV_per_atom": 0, "magnetic_order": "none"}, "run_times": {"this_property": ["Our DFT code, r²SCAN+rVV10 single point with Bader charges (7 atoms, 243 k-points): 21 s on 4 vCPUs (AMD EPYC)."]}}